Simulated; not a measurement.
{"reaction": "[Zn(NH₃)₃(H₂O)₃]²⁺ + NH₃ ⇌ [Zn(NH₃)₄]²⁺ + 3 H₂O", "what": "Binding of NH₃, to give Zn(II) with 4 × ammonia, at a net charge of +2", "ligand": {"name": "ammonia", "as_a_neutral_molecule": "NH₃", "SMILES_without_its_movable_protons,_and_with_its_donors_numbered": "[NH3:1]"}, "about": "An equilibrium in water at 25 °C and infinite dilution, of the sort that decides what wet etches, cleans and polishes dissolve and keep in solution. A complex here has one central atom, and is given in its lowest form found, with whatever number of bound waters that has. Ions and ligands are crossed to fill series, so many of these species would really precipitate, polymerise or react further, or form too slowly to be seen, and none of that is considered.", "series": ["Binding of NH₃, to give M(II) with 4 × ammonia, at a net charge of +2", "Binding of L, with a charge of 0, to give Zn(II) with 4 × L, at a net charge of +2", "Binding of NH₃, to give Zn(II) with n × ammonia, at a net charge of +2"], "method": {"solvent": "There are two models of the water, both inside a continuum. The fuller one gives each solute 12 explicit outer waters, beyond any that are bound to its centre. The other has no outer waters. The continuum has no hydrogen bonds, and hydrates small or highly charged ions too weakly, so without outer waters a reaction that neutralises charge is often too favourable by many powers of ten.", "structures": "The learned potential OrbMol-v2, with a cheap continuum and corrections from DFT, searched the number of bound waters, the donors, the protons' places, the shape and the conformation. The lowest forms were then relaxed in B3LYP-D4 by PySCF, in C-PCM water with SMD's radii, with def2-SVP on H to F, def2-TZVP on heavier atoms (less the main groups' f functions), and diffuse functions on N, chalcogens and halogens. They were ranked by their free energy in ωB97M-V, the main method, less 8 kJ/mol for each bound water, which is our estimate of its gain from outer waters. The lowest was given outer waters, as were any close second and any likely form with one or two more bound waters, which may last only among outer ones. The lowest of those was then taken, by that method and the potential's vibrations, or by DFT's own where those were in doubt. It's used in every method. The model with no outer waters uses the form from which that cluster was begun, which needn't be its own lowest. Except under its clusters, a species is described below as it is with no outer waters.", "outer_waters": "The learned potential searched about 250 arrangements of the outer waters on that form, and B3LYP-D4 relaxed the whole of the likeliest cluster in which the solute keeps its protons and ligands. Its vibrations are from one-sided differences of DFT's forces, less the potential's estimate of their anharmonic error. A solute X has the chemical potential of X(H₂O)₁₂, less that of (H₂O)₁₂ at a twelfth of the liquid's concentration. One minimum so stands for the liquid's many arrangements. Bound waters may come off as it relaxes, which leaves more than 12 outer ones, and those further ones are subtracted at water's own chemical potential. The solute's conformation isn't searched again among the waters, so it may keep an inner hydrogen bond that they would really open. A free ligand, or an ion with only water's ligands, usually has the mean of two or three independent searches. Any CCSD(T) value with outer waters is ωB97M-V's, plus what CCSD(T) changes in the reaction without them, in which each proton is for this counted as H₃O⁺ less H₂O. There is none if a species has another form among the waters.", "free_energies": "All methods share the terms for nuclear motion: a rigid rotor with B3LYP-D4's unscaled harmonic vibrations, from differences of its forces, with Grimme's free-rotor entropy for modes under about 100 cm⁻¹. Small imaginary wavenumbers, which waters' nearly free turns often give, count as real. The terms include the spin's multiplicity and the symmetry number, which for a complex and its clusters is that of its donors on the nearest ideal polyhedron, halved if it's chiral and its ligand isn't. A linear complex has the whole molecule's, if that is larger. Other forms, conformers and orbital degeneracy aren't counted. Solutes are at 1 mol/L, and water is the pure liquid.", "energies": "Final energies are single points by PySCF, in the def2-TZVPD basis with density fitting, in SMD's continuum of water at 25 °C, with SMD18's radii for Br and I and at least 2 Å for each metal. Elements past Kr have def2's scalar-relativistic core potentials, and there is no other relativity, no spin–orbit coupling and no counterpoise correction. The second continuum is C-PCM, with 1.2 times the van der Waals radii (1.32 Å for H, and at least 2.4 Å for metals) and no surface tensions. The values in a vacuum are on the same structures. There most ions with two or more negative charges don't bind their last electrons, which only the basis holds in. CCSD(T) is a composite estimate of its basis limit in a vacuum, with ωB97M-V's solvation energy added: Hartree–Fock in quadruple zeta, MP2's correlation extrapolated from triple and quadruple zeta (both by PySCF), and Psi4's DLPNO-CCSD(T) less its local MP2 in triple zeta, with its normal cut-offs, but for a tight one on pairs and looser ones on triples. The bases are jun-cc-pV(n+d)Z for H, B to F and Al to Cl, cc-pwCVnZ for the d block, and aug-cc-pwCVnZ less its highest diffuse shell for the heavier p block, with core potentials from Cu on. The d block's outer cores and the heavier p block's d shells are correlated, and other cores are frozen. On 14 small reactions of ours, the local approximation was 0.014 eV (0.6% of their mean size) from canonical CCSD(T) on average, and at most 0.04 eV (3%), and bound every complex a little too weakly.", "water": "With outer waters, a water molecule's chemical potential is the step from (H₂O)₁₂ to (H₂O)₁₃, by the means of about 16 searches of each. Without them, it's that of one molecule in the continuum, at 55.34 mol/L.", "properties": "Charges, spins and Wiberg's bond orders are of ωB97M-V's orbitals in SMD, in intrinsic atomic orbitals that are built on the free atoms' Hartree–Fock orbitals. The frontier levels are that calculation's too, where the lowest empty one is often a diffuse state, and the dipole is about the centre of mass.", "tests": "Of 464 species that were searched again with twice the starts, 13 came out over 14 kJ/mol lower with outer waters, which is 2.5 powers of ten in a constant, and 13 as much higher. The largest fall was 25 kJ/mol. Of 925 searches of outer waters on ions that had several, 1 ended over 25 kJ/mol above their middle one, or the lower of two. Such a stray is left out, but wouldn't be noticed in a complex with a ligand, which nearly always has only one. In 189 reactions with no outer waters, ωB97M-V/def2-QZVPPD was 2.9 kJ/mol from the main method on average (4.2% of their free energies' mean size). In 189 reactions with no outer waters, ωB97M-V by Psi4 was 0.9 kJ/mol from the main method on average (1.3% of their free energies' mean size).", "runs": "The runs below include those on rival forms, whose warnings needn't apply to the forms that are used."}, "results": [{"model": "with 12 outer waters", "equation": "[Zn(NH₃)₃(H₂O)₃]²⁺ + NH₃ ⇌ [Zn(NH₃)₄]²⁺ + 3 H₂O", "known_error": "Against 553 binding constants that were measured, or follow from measured constants, ωB97M-V's values with 12 outer waters were 2.5 powers of ten off on average (50% of their mean size), with a mean error of +1.8. The other methods' average misses were: PBE0-D3(BJ) 3.3, r²SCAN-D4 2.9, CCSD(T) 2.5 (on 131). Between like-charged cases that differ only in the ion or the ligand, the 2741 changes were off by 67% of their measured mean size, and 92% of the 1754 of a power of ten or more had the right sign. Within one oxidation state, the 2708 changes were off by 67% of their measured mean size, and 92% of the 1736 of a power of ten or more had the right sign. The check of ωB97M-V, whose marks were 2 powers of ten, 50% and 85%, was missed. For the 270 with a ligand that we class, like this one, as binding by one donor, the mean error was +0.3, with a standard deviation of 1.9. For the 78 with this case's charges, the mean error was +2.4, with a standard deviation of 1.8. For the 45 with this ion, the mean error was +2.7, with a standard deviation of 2.1. For the 23 with this ligand, the mean error was +1.3, with a standard deviation of 1.1.", "scatter": "Independent searches of one solute's outer waters scatter by about 6 kJ/mol, which here is a standard deviation of about 1.5 in the value.", "log₁₀ K of binding": {"ωB97M-V": 2.8, "PBE0-D3(BJ)": 5.1, "r²SCAN-D4": 1.4, "CCSD(T)": 5.6}, "agreement": "The 4 methods agree in sign, and span 4.2, or 150% of ωB97M-V's value. They share the structures and the model of the water, whose errors aren't in that spread."}, {"model": "with no outer waters", "equation": "[Zn(NH₃)₃(H₂O)₃]²⁺ + NH₃ ⇌ [Zn(NH₃)₄]²⁺ + 3 H₂O", "known_error": "Against 553 binding constants that were measured, or follow from measured constants, ωB97M-V's values with no outer waters were 9.3 powers of ten off on average (185% of their mean size), with a mean error of +9.3. The other methods' average misses were: PBE0-D3(BJ) 10.0, r²SCAN-D4 10.1, LC-ωPBE-D3(BJ) 10.4, CCSD(T) 9.1 (on 188). Between like-charged cases that differ only in the ion or the ligand, the 2741 changes were off by 121% of their measured mean size, and 93% of the 1754 of a power of ten or more had the right sign. Within one oxidation state, the 2708 changes were off by 120% of their measured mean size, and 93% of the 1736 of a power of ten or more had the right sign. The check of ωB97M-V, whose marks were 2 powers of ten, 50% and 85%, was missed. For the 270 with a ligand that we class, like this one, as binding by one donor, the mean error was +6.9, with a standard deviation of 5.1. For the 78 with this case's charges, the mean error was +4.3, with a standard deviation of 3.5. For the 45 with this ion, the mean error was +8.0, with a standard deviation of 5.3. For the 23 with this ligand, the mean error was +3.0, with a standard deviation of 1.5.", "log₁₀ K of binding": {"ωB97M-V": 8.2, "PBE0-D3(BJ)": 10.0, "r²SCAN-D4": 7.8, "LC-ωPBE-D3(BJ)": 11.6, "CCSD(T)": 11.0}, "agreement": "The 5 methods agree in sign, and span 3.8, or 46% of ωB97M-V's value. They share the structures and the model of the water, whose errors aren't in that spread.", "in_another_continuum": {"ωB97M-V in C-PCM": 6.3}}], "free_energy's_parts_kJ_per_mol": {"ωB97M-V energy in a vacuum": 72.5, "ωB97M-V SMD solvation": -85.8, "B3LYP-D4 nuclear motion, with spin and symmetry": -33.7, "total with no outer waters": -47.0, "ωB97M-V change to the model with outer waters": 31.0, "total with 12 outer waters": -16.0}, "second_search": {"about": "The species were searched again, with twice the starts and other random numbers, and their outer waters once more. The record's other values are the first search's.", "equation": "[Zn(NH₃)₃(H₂O)₂]²⁺ + NH₃ ⇌ [Zn(NH₃)₄]²⁺ + 2 H₂O", "ωB97M-V's log₁₀ K of binding": {"with 12 outer waters": 2.2, "with no outer waters": 1.6}, "ωB97M-V_free_energy_above_the_first_search's_form_with_no_outer_waters_kJ_per_mol": {"[Zn(NH₃)₃(H₂O)₃]²⁺": -11.8, "NH₃": 0.0, "[Zn(NH₃)₄]²⁺": 26.2}}, "species": [{"species": "[Zn(NH₃)₃(H₂O)₃]²⁺", "spin": "singlet", "coordination_number": 6, "shape": "distorted octahedral", "opposite_each_other": ["H₂O and NH₃", "H₂O and NH₃", "H₂O and NH₃"], "bonds_to_the_centre": [{"donor": "NH₃", "B3LYP-D4_lengths_Å": [2.119, 2.119, 2.12], "ωB97M-V_bond_orders": [0.16, 0.16, 0.16]}, {"donor": "H₂O", "B3LYP-D4_lengths_Å": [2.255, 2.257, 2.258], "ωB97M-V_bond_orders": [0.08, 0.08, 0.08]}], "ωB97M-V_charges_e": {"Zn": 1.54, "NH₃, on average": 0.1, "H₂O, on average": 0.05}, "most_positive_proton": {"on": "O", "ωB97M-V_charge_e": 0.426, "B3LYP-D4_bond_length_Å": 0.97}, "ωB97M-V_levels_eV": {"highest filled": -10.969, "lowest empty": 0.494}, "ωB97M-V_dipole_D": 4.15, "ωB97M-V_SMD_solvation_energy_kJ_per_mol": -834.3, "CCSD_T1_diagnostic": 0.0092, "B3LYP-D4_zero_point_energy_kJ_per_mol": 487.3, "symmetry_number": 3, "searched": {"relaxations by the learned potential": 352, "constitutions ranked by DFT": 11, "forms that DFT began to relax": 11}, "other_forms": [{"form": "[Zn(NH₃)₃(H₂O)₂]²⁺", "spin": "singlet", "shape": "trigonal bipyramidal", "donors": {"NH₃": 3, "H₂O": 2}, "free_energy_above_it_with_no_outer_waters_kJ_per_mol": {"ωB97M-V": -13.7, "PBE0-D3(BJ)": -17.6, "r²SCAN-D4": -12.2, "LC-ωPBE-D3(BJ)": -21.8}}, {"form": "[Zn(NH₃)₃(H₂O)]²⁺", "spin": "singlet", "shape": "tetrahedral", "donors": {"NH₃": 3, "H₂O": 1}, "free_energy_above_it_with_no_outer_waters_kJ_per_mol": {"ωB97M-V": -19.7, "PBE0-D3(BJ)": -26.1, "r²SCAN-D4": -15.9, "LC-ωPBE-D3(BJ)": -33.1}}], "forms_compared_with_outer_waters": {"about": "Each is from its own search, and as DFT left it. Their free energies are by ωB97M-V and the learned potential's vibrations, and are unsure by about 10 kJ/mol. ", "forms": [{"form": "[Zn(NH₃)₃(H₂O)₃]²⁺", "spin": "singlet", "shape": "octahedral", "donors": {"NH₃": 3, "H₂O": 3}, "free_energy_kJ_per_mol": 0}, {"form": "[Zn(NH₃)₃(H₂O)₂]²⁺", "spin": "singlet", "shape": "trigonal bipyramidal", "donors": {"NH₃": 3, "H₂O": 2}, "free_energy_kJ_per_mol": 7}, {"form": "[Zn(NH₃)₃(H₂O)]²⁺", "spin": "singlet", "shape": "tetrahedral", "donors": {"NH₃": 3, "H₂O": 1}, "free_energy_kJ_per_mol": 15}]}, "its_clusters_with_outer_waters": [{"hydrogen_bonds_given_to_the_outer_waters": 7, "hydrogen_bonds_taken_from_them": 2, "ωB97M-V_charge_on_them_e": 0.31, "B3LYP-D4_bonds_to_the_centre_Å": {"NH₃": [2.139, 2.144, 2.144], "H₂O": [2.195, 2.232, 2.255]}, "ωB97M-V_chemical_potential_less_that_with_no_outer_waters_kJ_per_mol": 2.0}]}, {"species": "NH₃", "spin": "singlet", "most_positive_proton": {"on": "N", "ωB97M-V_charge_e": 0.304, "B3LYP-D4_bond_length_Å": 1.023}, "ωB97M-V_most_negative_donor's_charge_e": -0.91, "ωB97M-V_levels_eV": {"highest filled": -10.225, "lowest empty": 1.528}, "ωB97M-V_dipole_D": 2.06, "ωB97M-V_SMD_solvation_energy_kJ_per_mol": -13.8, "CCSD_T1_diagnostic": 0.0081, "B3LYP-D4_zero_point_energy_kJ_per_mol": 88.7, "symmetry_number": 3, "searched": {"relaxations by the learned potential": 88, "constitutions ranked by DFT": 1, "forms that DFT began to relax": 1}, "its_clusters_with_outer_waters": [{"hydrogen_bonds_given_to_the_outer_waters": 0, "hydrogen_bonds_taken_from_them": 1, "ωB97M-V_charge_on_them_e": -0.11, "ωB97M-V_chemical_potential_less_that_with_no_outer_waters_kJ_per_mol": 13.4}, {"hydrogen_bonds_given_to_the_outer_waters": 0, "hydrogen_bonds_taken_from_them": 1, "ωB97M-V_charge_on_them_e": -0.12, "ωB97M-V_chemical_potential_less_that_with_no_outer_waters_kJ_per_mol": 7.4}, {"hydrogen_bonds_given_to_the_outer_waters": 1, "hydrogen_bonds_taken_from_them": 1, "ωB97M-V_charge_on_them_e": -0.1, "ωB97M-V_chemical_potential_less_that_with_no_outer_waters_kJ_per_mol": 12.0}]}, {"species": "[Zn(NH₃)₄]²⁺", "spin": "singlet", "coordination_number": 4, "shape": "tetrahedral", "bonds_to_the_centre": [{"donor": "NH₃", "B3LYP-D4_lengths_Å": [2.051, 2.051, 2.051, 2.051], "ωB97M-V_bond_orders": [0.18, 0.18, 0.18, 0.18]}], "ωB97M-V_charges_e": {"Zn": 1.52, "NH₃, on average": 0.12}, "most_positive_proton": {"on": "N", "ωB97M-V_charge_e": 0.346, "B3LYP-D4_bond_length_Å": 1.024}, "ωB97M-V_levels_eV": {"highest filled": -11.89, "lowest empty": 0.657}, "ωB97M-V_dipole_D": 0.01, "ωB97M-V_SMD_solvation_energy_kJ_per_mol": -841.4, "CCSD_T1_diagnostic": 0.0093, "B3LYP-D4_zero_point_energy_kJ_per_mol": 400.6, "B3LYP-D4_symmetric_stretch_of_the_bonds_to_the_centre_cm⁻¹": 400, "symmetry_number": 12, "searched": {"relaxations by the learned potential": 440, "constitutions ranked by DFT": 8, "forms that DFT began to relax": 8}, "B3LYP-D4_harmonic_wavenumbers_cm⁻¹": "37 52 78 92 93 94 103 105 106 400 403 404 404 568 569 572 614 616 619 620 622 1219 1223 1223 1224 1579 1580 1581 1582 1582 1583 1584 1585 3450 3450 3450 3452 3556 3557 3557 3557 3557 3557 3557 3558", "B3LYP-D4_atoms_Å": "Zn 0.000 0.000 0.000; N 1.438 -0.944 1.117; H 2.177 -1.347 0.533; H 1.051 -1.711 1.674; H 1.897 -0.306 1.774; N 0.843 1.576 -1.005; H 0.160 2.071 -1.587; H 1.244 2.270 -0.366; H 1.599 1.276 -1.628; N -1.482 0.689 1.239; H -1.950 -0.073 1.739; H -2.209 1.196 0.725; H -1.122 1.331 1.950; N -0.796 -1.328 -1.345; H -1.227 -2.133 -0.881; H -0.088 -1.700 -1.984; H -1.522 -0.899 -1.926", "its_clusters_with_outer_waters": [{"hydrogen_bonds_given_to_the_outer_waters": 8, "hydrogen_bonds_taken_from_them": 0, "ωB97M-V_charge_on_them_e": 0.25, "B3LYP-D4_bonds_to_the_centre_Å": {"NH₃": [2.038, 2.04, 2.044, 2.051]}, "ωB97M-V_chemical_potential_less_that_with_no_outer_waters_kJ_per_mol": 16.9}], "the_first_cluster's_B3LYP-D4_atoms_Å": "Zn 0.000 0.000 0.000; N 1.448 -0.688 1.261; H 2.245 -1.124 0.792; H 1.048 -1.380 1.909; H 1.802 0.107 1.812; N 0.654 1.686 -0.954; H 0.087 2.496 -0.670; H 1.629 1.903 -0.738; H 0.573 1.610 -1.976; N -1.613 0.470 1.176; H -2.050 -0.355 1.590; H -2.338 0.955 0.642; H -1.343 1.098 1.939; N -0.623 -1.410 -1.334; H -1.058 -2.193 -0.828; H 0.125 -1.791 -1.916; H -1.325 -0.995 -1.960; O -2.365 -1.418 4.051; H -3.002 -1.528 3.298; H -2.254 -0.460 4.152; O -2.388 0.478 -2.877; H -1.590 0.853 -3.312; H -3.029 0.284 -3.598; O -0.513 3.006 2.476; H -0.696 3.714 3.111; H -0.857 3.330 1.608; O -4.299 -0.070 -4.810; H -4.175 0.422 -5.637; H -4.310 -1.001 -5.083; O -0.242 -2.634 2.821; H -0.950 -2.180 3.346; H 0.086 -3.346 3.391; O -1.426 3.646 -0.023; H -1.643 4.556 -0.272; H -2.180 3.092 -0.341; O -1.798 -3.314 0.654; H -1.184 -3.178 1.419; H -1.913 -4.273 0.583; O -5.056 -0.037 0.229; H -4.497 0.685 -0.141; H -5.773 0.418 0.696; O -3.917 -1.965 1.878; H -4.276 -1.263 1.288; H -3.249 -2.455 1.347; O 0.003 1.447 -3.914; H -0.029 2.271 -4.424; H 0.455 0.814 -4.495; O -3.440 1.961 -0.920; H -3.054 1.451 -1.688; H -4.106 2.547 -1.311; O 2.027 1.944 2.608; H 2.628 2.511 2.104; H 1.142 2.375 2.526"}], "run_times": ["a search by a learned potential (OrbMol-v2, with a cheap continuum), with single points by B3LYP-D4 in C-PCM water in PySCF, 4 runs (3 to 22 atoms): 18 to 185 s each on 8 vCPUs (AMD EPYC, Intel Xeon).", "relaxation of the likeliest forms by B3LYP-D4 in C-PCM water, in PySCF, 8 runs (19 to 23 atoms): 157 to 398 s each on 8 vCPUs (AMD EPYC, Intel Xeon).", "a search by a learned potential (OrbMol-v2, with a cheap continuum), with single points and forces by B3LYP-D4 in C-PCM water in PySCF (22 atoms): 270 s on 8 vCPUs (AMD EPYC).", "relaxation of the likeliest forms by B3LYP-D4 in C-PCM water, in PySCF, 3 runs (3 to 4 atoms): 17 to 25 s each on 4 vCPUs (AMD EPYC).", "vibrations by B3LYP-D4 in C-PCM water, in PySCF, 3 runs (3 to 4 atoms): 5 to 12 s each on 4 vCPUs (AMD EPYC).", "def2-TZVPD single points in PySCF, in four functionals in SMD water, and in ωB97M-V also in C-PCM and a vacuum, 16 runs (3 to 23 atoms): 11 to 581 s each on 4 vCPUs (AMD EPYC, Intel Xeon).", "vibrations by B3LYP-D4 in C-PCM water, in PySCF, 10 runs (16 to 23 atoms): 132 to 504 s each on 16 vCPUs (AMD EPYC, Intel Xeon).", "a search for forms with more bound waters by a learned potential (OrbMol-v2, with a cheap continuum), with single points by B3LYP-D4 in C-PCM water in PySCF, 2 runs (22 to 23 atoms): 64 to 68 s each on 8 vCPUs (AMD EPYC).", "a search of outer waters by a learned potential (OrbMol-v2, with a cheap continuum), 14 runs (40 to 59 atoms): 480 to 1,283 s each on 32 vCPUs (AMD EPYC, Intel Xeon).", "relaxation with outer waters by B3LYP-D4 in C-PCM water, in PySCF, 14 runs (40 to 59 atoms): 252 to 1,610 s each on 16 vCPUs (AMD EPYC, Intel Xeon).", "def2-TZVPD single points in PySCF, in three functionals in SMD water, 10 runs (52 to 59 atoms): 769 to 1,265 s each on 16 vCPUs (AMD EPYC, Intel Xeon).", "vibrations with outer waters by B3LYP-D4 in C-PCM water, in PySCF, 12 runs (40 to 59 atoms): 763 to 2,939 s each on 32 vCPUs (AMD EPYC, Intel Xeon).", "def2-TZVPD single points in PySCF, in three functionals in SMD water, 4 runs (40 atoms): 647 to 699 s each on 8 vCPUs (AMD EPYC).", "a search by a learned potential (OrbMol-v2, with a cheap continuum), with single points by B3LYP-D4 in C-PCM water in PySCF, 3 runs (22 to 23 atoms): 155 to 214 s each on 16 vCPUs (AMD EPYC).", "a search by a learned potential (OrbMol-v2, with a cheap continuum), with single points and forces by B3LYP-D4 in C-PCM water in PySCF, 3 runs (22 to 23 atoms): 205 to 264 s each on 16 vCPUs (AMD EPYC)."]}